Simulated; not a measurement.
{"formula": "Ag2TaNbO6", "space_group": "P4/mmm", "property": "refractive index and optical absorption", "method": {"name": "r²SCAN by independent particles, moved to HSE06's gap, without excitons, local fields, phonons or spin–orbit coupling", "program": "dft", "known_error": "In our tests on 54 crystals with direct gaps over 1.2 eV, it missed the refractive index measured below the gap by 3% on average, while Abbe numbers were about a quarter too high, and absorption near the edge was often only half the measured."}, "notes": ["The onsets share the error of HSE06's gap. In our tests on 25 oxides of early transition metals to which it gave 2 to 4 eV, HSE06 missed the measured gap, mostly an edge of absorption, by 0.4 eV on average, and was usually too wide.", "The remaining notes are on the crystal's structure and ground state.", "r²SCAN puts Cu's and Ag's filled d levels too high, so such a compound's gap is typically 0.8 to 1.5 eV too narrow, and can close."], "caution": "Some of these results are doubtful; see the notes after them.", "structure": {"cell": {"a": 3.959, "c": 7.919}, "sites": [["Ag", "2g", 0, 0, 0.2511], ["Ta", "1c", 0.5, 0.5, 0], ["Nb", "1d", 0.5, 0.5, 0.5], ["O", "2e", 0, 0.5, 0.5], ["O", "2f", 0, 0.5, 0], ["O", "2h", 0.5, 0.5, 0.2499]], "relaxed_in": "r²SCAN", "starting_structure": "a calculated one from the Materials Project"}, "values": {"refractive_index_at_long_wavelengths": 2.34, "electronic_permittivity": 5.5, "refractive_index_at_589_nm": 2.46, "birefringence_at_long_wavelengths": 0.001, "birefringence_at_589_nm": 0.003, "abbe_number": 15, "onset_of_direct_absorption_at_1_per_μm_eV": 3.09, "onset_above_band_gap_eV": 0.31, "onset_of_direct_absorption_at_10_per_μm_eV": 3.59, "direct_absorption_at_589_nm_per_μm": 0, "efficiency_of_an_ideal_solar_cell_0.5_μm_thick_by_direct_absorption_percent": 3.1}, "ground_state": {"method": "r²SCAN", "program": "dft", "energy_above_hull_meV_per_atom": 31, "magnetic_order": "none"}, "notes_on_the_results": {"notes": ["Every transition is moved up by 1.01 eV, which makes the least direct gap 3.05 eV, as in HSE06. The band gap in HSE06 is 2.78 eV, and without phonons nothing is absorbed between the two.", "The transition across r²SCAN's least direct gap, at Γ, is allowed: its Kane energy 2|p|²/m is 1.06 eV, as a mean over polarisations (1.6 across c and 0.00 along c). That is summed over the 2 transitions within about 0.03 eV of the lowest.", "Some polarisation reaches 1 per μm at 3.07 eV, and at 3.28 eV all of them do, a spread of 0.21 eV. By axis, it is first reached at 3.07 eV across c and 3.28 eV along c.", "Up to 10 eV, the mean ε₂, smoothed by 0.1 eV, has a peak of 6.3 at 6.1 eV.", "Sunlight (AM1.5G) offers 3.2 mA/cm² above the band gap of 2.78 eV, of which a film 500 nm thick on a mirror, with no reflection at its front, absorbs 1.4 by direct transitions. With only the radiative loss of a perfect absorber with that gap, a film's efficiency would be 3.1%.", "Spin–orbit coupling, which is left out, narrows the least direct gap by 0.10 eV, and may move the onsets by as much.", "The remaining notes are on the crystal's structure and ground state.", "Another structure of this formula, one from the Materials Project in space group P2_12_12, lies 21 meV per atom below the crystal."]}, "run_times": {"this_property": ["HSE06 single point (10 atoms, 64 k-points): 8 s on 16 vCPUs (AMD EPYC).", "r²SCAN single point with independent-particle optics (10 atoms, 128 k-points, 89 bands, k·p interpolation between the k-points): 51 s on 4 vCPUs (AMD EPYC).", "r²SCAN single point with independent-particle optics (10 atoms, 128 k-points, 1 k-point for the optics, 25 empty bands): 9 s on 4 vCPUs (AMD EPYC).", "Together these used 6.1 vCPU-minutes."]}}